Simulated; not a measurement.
{"formula": "MgZn2Se3", "space_group": "Cc", "property": "relaxed structure and formation energy", "method": {"name": "r²SCAN", "program": "dft", "known_error": "On compounds other than oxides and halides in our tests, it missed measured formation enthalpies by 0.06 eV per atom and volumes by 1.6% on average. Its competing phases and elements may have used one too. Put on one zero, their energies agreed within 0.13 meV per atom in nine of ten, but about one magnetic run in fifty ended in another state."}, "notes": ["A learned potential took the relaxation's first steps, and DFT finished it. No distortion of lower symmetry was looked for, except any that an order of spins or orbitals brings, so the crystal may be unstable against one.", "The hull is built from a list of measured and predicted phases of these elements, in the same method. Most of those were relaxed by a learned potential and then loosely by DFT, which in a few left the potential's cell as it was.", "A label such as Zn1 counts that element's sites, in the structure's order.", "The formation energy is relative to hcp Mg, hcp Zn and trigonal Se.", "Our list of phases has no other structure of this formula, so none was compared.", "The gap in r²SCAN is typically 20 to 30% too narrow, by our tests."], "structure": {"cell": {"a": 7.051, "b": 12.238, "c": 7.042, "beta": 109.34}, "sites": [["Mg", "4a", 0, 0.0856, 0], ["Zn", "4a", 0.0007, 0.2527, 0.5005], ["Zn", "4a", 0.0019, 0.4172, 0.0005], ["Se", "4a", 0.37, 0.411, 0.1162], ["Se", "4a", 0.3714, 0.2432, 0.629], ["Se", "4a", 0.3861, 0.0824, 0.1296]], "relaxed_in": "r²SCAN", "before_relaxation": {"source": "a calculated one from the Alexandria database", "space_group": "Cc", "cell": {"a": 7.13, "b": 12.377, "c": 7.122, "beta": 109.36}, "sites": [["Mg", "4a", 0, 0.0857, 0], ["Zn", "4a", 0.0006, 0.2522, 0.5003], ["Zn", "4a", 0.0018, 0.4174, 0.0003], ["Se", "4a", 0.3704, 0.4117, 0.1167], ["Se", "4a", 0.3718, 0.2435, 0.6286], ["Se", "4a", 0.3853, 0.0827, 0.1291]]}}, "values": {"formation_energy_eV_per_atom": -1.046, "energy_above_hull_meV_per_atom": 13, "cohesive_energy_eV_per_atom": 3.09, "band_gap_eV": 2.31, "gap_is_direct": true, "least_direct_gap_eV": 2.31, "density_g_per_cm3": 4.54, "volume_Å3_per_atom": 23.89, "magnetic_order": "none", "dimensions_of_bonding": 3, "is_polar": true, "nearest_neighbours_Å": {"Zn–Se": 2.45, "Mg–Se": 2.55}, "neighbours": {"Mg": "4 Se (1 at 2.55, 1 at 2.56 and 2 at 2.57 Å) [MgSe₄ tetrahedron]", "Zn1": "4 Se (1 at 2.45, 1 at 2.46 and 2 at 2.47 Å) [ZnSe₄ tetrahedron]", "Zn2": "4 Se (1 at 2.45 and 3 at 2.46 Å) [ZnSe₄ tetrahedron]", "Se1": "2 Zn at 2.45 Å and 2 Mg at 2.55 and 2.56 Å", "Se2": "3 Zn (1 at 2.46 and 2 at 2.47 Å) and 1 Mg at 2.57 Å", "Se3": "3 Zn at 2.46 Å and 1 Mg at 2.57 Å"}, "lowest_mixture_of_other_formulas": [{"formula": "ZnSe", "space_group": "F-43m", "share_of_atoms": 0.667, "formation_energy_eV_per_atom": -0.851, "structure_is_from": "the Materials Project"}, {"formula": "MgSe", "space_group": "P6_3mc", "share_of_atoms": 0.333, "formation_energy_eV_per_atom": -1.473, "structure_is_from": "the Materials Project"}], "energy_above_that_mixture_meV_per_atom": 13}, "notes_on_the_results": {"notes": ["Through its 4 Se, Mg shares corners with 2 Mg (Mg–Se–Mg 106°) and 10 Zn. Through its 4 Se, each Zn shares corners with 5 Mg and 7 Zn (Zn–Se–Zn 110 to 113°).", "The MgSe in the mixture lies 11 meV per atom below a measured form, which is in space group Fm-3m (COD 9008673).", "The relaxed crystal is itself among the listed phases, one from Alexandria.", "No moments survive from a start with parallel spins.", "The band gap is direct, at Γ."]}, "run_times": {"relaxation_and_ground_state": ["The learned potential PET-MAD, first guess at the structure, which DFT may not use (12 atoms): 13 s on 4 vCPUs (AMD EPYC).", "r²SCAN single point (12 atoms, 36 k-points, spin-polarised): 3 s on one H100 GPU.", "r²SCAN single point (12 atoms, 135 k-points): 22 s on 4 vCPUs (AMD EPYC 9R45).", "r²SCAN relaxation (12 atoms, 36 k-points, 3 steps): 22 s on 4 vCPUs (Intel Xeon 6975P-C).", "r²SCAN single point with band energies, 6 runs (12 atoms, 36 k-points): from 9 s (bands at 8 k-points) to 76 s (bands at 64 k-points) on 4 vCPUs, summing to 2.3 min.", "Together these used 13 vCPU-minutes and 3 s of an H100."]}}